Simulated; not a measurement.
{"property": "formation energy and charge levels of a defect in a 2D semiconductor or insulator", "host": "monolayer MoSe₂ (2H)", "formula": "MoSe2", "defect": "an adatom of Lu", "symbol": "Lu_ad", "series": ["Adatoms on monolayer MoSe₂, with what is put in changing", "Monolayers with Lu as an adatom, with the host changing"], "method": "Plane-wave PAW DFT in our DFT code, on a free-standing monolayer that repeats only in its plane, with no symmetry and no vibrations. r²SCAN+rVV10 made 102 rough relaxations in a cell of 48 sites at one k-point, from different sites, remade bonds, random moves and net spins, and from the lowest neutral shapes among 120 relaxations in a learned potential. The search had no starts from the learned potential PET-MAD. In 3,051 other cases its starts gave a neutral form over 0.1 eV (4% of a typical gap) below the other first starts' in 1.0%, and such a form of another defect in 2.4%. That test covered only neutral states. r²SCAN+rVV10 relaxed the lowest few at each charge in the main cell of 108 sites at Γ, and HSE06, which has no dispersion here, relaxed the lowest few of those, and each charge's shape at the next. r²SCAN+rVV10 also tried HSE06's lowest. rev-vdW-DF2 relaxed only r²SCAN+rVV10's lowest, or failing that HSE06's. Each of these three functionals has its own lattice, which is held. Forces were brought under 0.025 eV/Å. The charges from −2 to +2 were tried. The screened hybrid is a single point on HSE06's structure. It is r²SCAN with a share of exact exchange that follows the sheet's calculated screening, from 6% at short range to 100% at long range. Spin–orbit coupling is only in the values that name it, which are single points with any moment along the normal. Each listed charge's lowest state in the main cell was tested by our DFT code's search for lower electronic states. A charged cell is corrected to a lone defect by our own form of the dielectric-slab correction (after Komsa and others, Phys. Rev. X 4, 031044), with r²SCAN+rVV10's static polarisabilities and the far atoms' potentials.", "lab_check_and_known_error": "This kind missed its lab check for levels, sites and ionisation energies, and passed it for the type of doping. The levels were measured by tunnelling in Mo and W dichalcogenides on substrates, while these sheets are free, and are themselves uncertain by 0.1 to 0.35 eV. With spin–orbit shifts added, HSE06's one-electron levels missed 21 measured depths by 0.30 eV on average (14% of the gap, against a mark of 10%), mostly by being shallower, and ordered 87% of clearly different pairs rightly. Its charge transition levels missed 12 by 0.29 eV (15%), the screened hybrid's by 0.27 (14%), and both ordered only 55% rightly. HSE06 had the measured type of doping in 24 of 26 cases, and the site, shape or spin in 10 of 14, some of them measured on thicker crystals, and two hosts' ionisation energies missed by 3% on average. Before doubtful measurements were set aside those were 25 of 29, 10 of 15 and, for three hosts, 6%. No formation energy was checked against a measurement. In r²SCAN+rVV10, and mostly in Mo and W dichalcogenides, a cell about twice as large moved formation energies and levels by 0.02 eV on average (under 1% of the mean energy or gap), though a shallow carrier's can move by 0.2. In that functional VASP repeated 49 formation energies to 0.02 eV on average (0.7% of their mean size), and 99 levels to under 0.01 eV (0.3% of the gap). In 59 cases from across this kind, a search with three times the starts found an HSE06 state that was over 0.1 eV lower (4% of a typical gap) at 10 of 195 charges, by up to 0.85 eV, though at none in a Mo or W dichalcogenide.", "definitions": "A defect counts as named while its guests stay near their sites and no other atom leaves its own by most of a bond. Other defects of the same atoms, such as swaps, weren't searched in full. Charge transition levels are thermodynamic, between the lowest shapes and spins found at each charge, and include the weakly screened energy of charging a sheet in vacuum. Of the band gaps, only the screened hybrid's and G₀W₀'s have that energy too, so a level just beyond another method's edge (a negative depth) can be inside a free sheet's gap. The screened hybrid's depths can be a few tenths of an eV too large, as its gap is mostly wider than G₀W₀'s and lacks spin–orbit coupling. A substrate or a dielectric would narrow the gap, and make donors and acceptors shallower. A carrier spreads over the cell if its mean weight on the outer half of the atoms is over 60% of that on all. A charge that is only such a carrier isn't counted, and a method that doesn't hold a charge has no value for its levels. A defect that is positive at mid-gap acts as a donor, and one that is negative as an acceptor, while a neutral one may still be a deep trap. There two charges are given where a level lies within 0.1 eV, and a neutral defect's spread carrier counts as given up. The screening length is 2π times the in-plane polarisability. One-electron levels are Kohn–Sham eigenvalues above that method's valence band, aligned by the far atoms with no charge correction. They're among the ten bands on either side of the last filled one, less those that spread over the cell. Without spin or spin–orbit coupling each holds two electrons. HSE06's solid reservoirs have r²SCAN+rVV10's cells, which are scaled to its own minimum unless they hold layers, chains or molecules. In a limit that is rich in one of the host's elements, the monolayer sets the other's, and no further compound is considered. A method in which the monolayer is unstable against its elements has no such limits. Heights count from the bent sheet, and nearest atoms are in Å from the defect's middle, with z along the normal. Moments are Hirshfeld's. A small v is a vacancy.", "notes": ["In HSE06 and r²SCAN+rVV10 neutral Lu_ad is metastable, since the same atoms are lower as another defect, which is described at the end. No barrier between them was calculated, and no other neutral value is of that form.", "Lu_ad(-1) is counted, in r²SCAN+rVV10 and the runs that start from it, with a net spin of 2 μB.", "Lu_ad(-1) has another spin within 0.05 eV in HSE06, so its spin is undecided.", "Lu_ad(-1) has opposed moments in HSE06, which favours them, so it may be a broken-symmetry stand-in for the true spin state. Its largest moment is 0.6 μB there, and 0.4 in r²SCAN+rVV10.", "In r²SCAN+rVV10 the level to the charge -2 lies well inside the conduction band, and isn't listed.", "In HSE06 the charge +2 is stable over less than 0.15 eV, which is within the method's error.", "In the screened hybrid the charge -1 is stable over less than 0.15 eV, which is within the method's error."], "host_values": {"lattice_constants_Å": {"HSE06": [3.281], "r²SCAN+rVV10": [3.304], "rev-vdW-DF2": [3.304]}, "bonds_in_HSE06_Å": {"Mo–Se": [2.51]}, "band_gap_eV": {"HSE06": 1.98, "screened hybrid": 2.44, "r²SCAN+rVV10": 1.57, "rev-vdW-DF2": 1.49, "r²SCAN+rVV10 with spin–orbit coupling": 1.46, "G₀W₀ from r²SCAN, on HSE06's structure": 2.18}, "valence_band_from_the_vacuum_eV": {"HSE06": -5.72, "screened hybrid": -5.99, "r²SCAN+rVV10": -5.58, "rev-vdW-DF2": -5.53, "r²SCAN+rVV10 with spin–orbit coupling": -5.48}, "static_screening_length_in_r²SCAN+rVV10_Å": 49.5, "carriers_trapped_by_the_perfect_sheet": {"about": "In the same cells and methods, the sheet with no defect was searched for a pair of holes or of electrons that traps itself, from joined atoms and broken bonds, and in HSE06 for a single carrier, from a few distortions. A positive depth means that they are lower trapped than in the band, and a negative one that the state is metastable. No barrier to trapping was calculated, and none of this was checked against a measurement.", "states": [{"carriers": "an electron", "structure_in_HSE06": "No bond is made or broken. The largest moment is 0.53 μB, on Mo.", "transition": "(0/-1)", "below_the_conduction_band_eV": {"HSE06": -0.29, "screened hybrid": -0.07}}]}, "formation_energy_eV_per_formula_unit": {"HSE06": -2.31, "r²SCAN+rVV10": -2.05, "rev-vdW-DF2": -1.85}}, "formation_energy_when_neutral_eV": {"caution": "Some of these results are doubtful; see the notes after them.", "from hcp Lu": {"HSE06": 2.4, "r²SCAN+rVV10": 2.5, "rev-vdW-DF2": 2.23}, "notes_on_the_results": {"caution": ["At the charge 0 the same atoms were 0.8 eV lower as another defect, in HSE06, which isn't counted."]}}, "energy_released_as_the_free_neutral_atom_joins_the_sheet_eV": {"HSE06": 1.59, "r²SCAN+rVV10": 2.07, "rev-vdW-DF2": 1.96}, "charge_with_the_Fermi_level_at_mid_gap": {"HSE06": "+1", "screened hybrid": "+1", "r²SCAN+rVV10": "+1", "rev-vdW-DF2": "+1"}, "charges_stable_within_the_gap": {"HSE06": [2, 1, 0], "screened hybrid": [2, 1, 0, -1]}, "charge_transition_levels": [{"transition": "(+2/+1)", "from_the_vacuum_eV": {"HSE06": -5.65, "screened hybrid": -5.53, "r²SCAN+rVV10": -5.57, "rev-vdW-DF2": -5.87, "r²SCAN+rVV10 with spin–orbit coupling": -5.55}, "above_the_valence_band_eV": {"HSE06": 0.07, "screened hybrid": 0.46, "r²SCAN+rVV10": 0.01, "rev-vdW-DF2": -0.33, "r²SCAN+rVV10 with spin–orbit coupling": -0.07}, "below_the_conduction_band_eV": {"HSE06": 1.9, "screened hybrid": 1.98, "r²SCAN+rVV10": 1.56, "rev-vdW-DF2": 1.83, "r²SCAN+rVV10 with spin–orbit coupling": 1.53}}, {"transition": "(+1/0)", "caution": "Some of these results are doubtful; see the notes after them.", "from_the_vacuum_eV": {"HSE06": -4.4, "screened hybrid": -4.44, "r²SCAN+rVV10": -4.53, "rev-vdW-DF2": -4.58, "r²SCAN+rVV10 with spin–orbit coupling": -4.54}, "above_the_valence_band_eV": {"HSE06": 1.32, "screened hybrid": 1.55, "r²SCAN+rVV10": 1.05, "rev-vdW-DF2": 0.95, "r²SCAN+rVV10 with spin–orbit coupling": 0.94}, "below_the_conduction_band_eV": {"HSE06": 0.65, "screened hybrid": 0.89, "r²SCAN+rVV10": 0.52, "rev-vdW-DF2": 0.54, "r²SCAN+rVV10 with spin–orbit coupling": 0.52}, "notes_on_the_results": {"caution": ["At the charge 0 the same atoms were 0.8 eV lower as another defect, in HSE06, which isn't counted."]}}, {"transition": "(0/-1)", "caution": "Some of these results are doubtful; see the notes after them.", "from_the_vacuum_eV": {"HSE06": -3.66, "screened hybrid": -3.67, "r²SCAN+rVV10": -3.74, "rev-vdW-DF2": -3.78, "r²SCAN+rVV10 with spin–orbit coupling": -3.74}, "above_the_valence_band_eV": {"HSE06": 2.06, "screened hybrid": 2.32, "r²SCAN+rVV10": 1.84, "rev-vdW-DF2": 1.76, "r²SCAN+rVV10 with spin–orbit coupling": 1.74}, "below_the_conduction_band_eV": {"HSE06": -0.09, "screened hybrid": 0.12, "r²SCAN+rVV10": -0.27, "rev-vdW-DF2": -0.26, "r²SCAN+rVV10 with spin–orbit coupling": -0.28}, "notes_on_the_results": {"caution": ["In HSE06 and the screened hybrid the perfect sheet's own level for trapped electrons is deeper than this one or within 0.2 eV of it, so in this step the defect holds them little better, if at all. At the charge -1, r²SCAN+rVV10 has another shape or spin than HSE06, and rev-vdW-DF2 starts from that. At the charge 0 the same atoms were 0.8 eV lower as another defect, in HSE06, which isn't counted."]}}], "agreement_of_the_methods": "HSE06, r²SCAN+rVV10 and rev-vdW-DF2 agree on the sign of the formation energy from the elements, and span 0.27 eV, or 11% of the largest. HSE06, screened hybrid, r²SCAN+rVV10 and rev-vdW-DF2 agree on its charge at mid-gap. From the vacuum, the 4 functionals' (+2/+1) levels span 0.34 eV, or 17% of HSE06's gap. From the vacuum, the 4 functionals' (+1/0) levels span 0.18 eV, or 9% of HSE06's gap. From the vacuum, the 4 functionals' (0/-1) levels span 0.12 eV, or 6% of HSE06's gap.", "states": [{"charge": 2, "method": "HSE06", "net_spin_μB": 1, "structure": "One Lu lies 1.90 Å beyond the sheet's outer plane of atoms, in line with a site of Mo along the normal, with 3 Se at 2.73 Å and 1 Mo at 3.47 Å.", "largest_moments_μB": ["Lu 0.63"], "Bader_charges_e": ["Lu +1.52"], "one_electron_levels_in_the_gap_eV": {"HSE06": ["0.51: up, filled, 57% on Lu, 23% on Se, 20% on Mo", "1.55 (×2): up, empty, 38% on Lu, 33% on Mo, 29% on Se", "1.80 (×3): up, empty, 56% on Mo, 27% on Se, 17% on Lu", "1.35: down, empty, 37% on Lu, 34% on Mo, 29% on Se", "1.70 (×2): down, empty, 39% on Mo, 32% on Se, 29% on Lu", "1.91 (×2): down, empty, 52% on Mo, 36% on Se, 12% on Lu"], "r²SCAN+rVV10 with spin–orbit coupling": ["0.41: filled", "0.97: empty", "1.01: empty", "1.05: empty", "1.14: empty", "1.19 (×2): empty", "1.24: empty", "1.32 (×2): empty", "1.36 (×2): empty"]}, "charge_correction_eV": 3.37, "nearest_atoms": ["Lu 0.00 0.00 3.63", "Se 1.72 -0.99 1.75", "Se 0.00 1.98 1.75", "Se -1.72 -0.99 1.75", "Mo 0.00 0.00 0.15"], "next_states_found": [{"higher_by_eV": {"HSE06": 0.09}, "net_spin_μB": 1, "structure": "One Lu lies 1.82 Å beyond the sheet's outer plane of atoms, in a hollow, with 3 Se at 2.69 Å and 3 Mo at 3.91 Å."}]}, {"charge": 1, "method": "HSE06", "net_spin_μB": 0, "structure": "One Lu lies 2.14 Å beyond the sheet's outer plane of atoms, in line with a site of Mo along the normal, with 3 Se at 2.88 Å and 1 Mo at 3.70 Å.", "Bader_charges_e": ["Lu +1.13"], "one_electron_levels_in_the_gap_eV": {"HSE06": ["0.86: filled, 56% on Lu, 23% on Se, 21% on Mo", "1.95 (×2): empty, 46% on Mo, 37% on Se, 17% on Lu"]}, "charge_correction_eV": 0.87, "nearest_atoms": ["Lu 0.00 0.00 3.86", "Se 1.71 -0.98 1.75", "Se -1.71 -0.98 1.75", "Se 0.00 1.97 1.75", "Mo 0.00 0.00 0.15"], "next_states_found": [{"higher_by_eV": {"HSE06": 0.2}, "net_spin_μB": 0, "structure": "One Lu lies 2.15 Å beyond the sheet's outer plane of atoms, in a hollow, with 3 Se at 2.90 Å."}, {"higher_by_eV": {"HSE06": 0.31}, "net_spin_μB": 2, "structure": "One Lu lies 1.91 Å beyond the sheet's outer plane of atoms, in line with a site of Mo along the normal, with 3 Se at 2.65 and 2.75 (×2) Å and 1 Mo at 3.50 Å."}]}, {"charge": 0, "method": "HSE06", "net_spin_μB": 1, "structure": "One Lu lies 2.07 Å beyond the sheet's outer plane of atoms, in line with a site of Mo along the normal, with 3 Se at 2.77 and 2.89 (×2) Å and 1 Mo at 3.65 Å.", "largest_moments_μB": ["Mo 0.54", "Mo 0.54", "Mo -0.24"], "Bader_charges_e": ["Lu +1.05"], "one_electron_levels_in_the_gap_eV": {"HSE06": ["0.95: up, filled, 56% on Lu, 23% on Se, 21% on Mo", "1.17: up, filled, 64% on Mo, 32% on Se", "0.10: down, filled, 72% on Mo, 27% on Se", "0.97: down, filled, 57% on Lu, 22% on Se, 21% on Mo"], "r²SCAN+rVV10 with spin–orbit coupling": ["0.93: filled", "1.03: filled", "1.20: filled"]}, "nearest_atoms": ["Lu 0.00 0.00 3.78", "Se 0.00 1.85 1.72", "Se -1.70 -1.12 1.74", "Se 1.70 -1.12 1.74", "Mo 0.00 -0.14 0.14"], "next_states_found": [{"higher_by_eV": {"HSE06": 0.27}, "net_spin_μB": 3, "structure": "One Lu lies 1.86 Å beyond the sheet's outer plane of atoms, in line with a site of Mo along the normal, with 3 Se at 2.66 (×2) and 2.75 Å and 1 Mo at 3.45 Å."}, {"higher_by_eV": {"HSE06": 0.33}, "net_spin_μB": 1, "structure": "One Lu lies 1.88 Å beyond the sheet's outer plane of atoms, in a hollow, with 3 Se at 2.67 (×2) and 2.81 Å and 3 Mo at 3.86 and 4.00 (×2) Å."}]}, {"charge": -1, "method": "HSE06", "net_spin_μB": 0, "structure": "One Lu lies 2.01 Å beyond the sheet's outer plane of atoms, in line with a site of Mo along the normal, with 3 Se at 2.78 (×2) and 2.89 Å and 1 Mo at 3.59 Å.", "largest_moments_μB": ["Mo 0.56", "Mo -0.56", "Mo 0.56", "Mo -0.56", "Mo -0.26", "Mo 0.26"], "Bader_charges_e": ["Lu +0.97"], "one_electron_levels_in_the_gap_eV": {"HSE06": ["0.16: up, filled, 71% on Mo, 28% on Se", "1.02: up, filled, 58% on Lu, 21% on Se, 20% on Mo", "1.18: up, filled, 65% on Mo, 32% on Se", "0.16: down, filled, 71% on Mo, 28% on Se", "1.02: down, filled, 58% on Lu, 21% on Se, 20% on Mo", "1.18: down, filled, 64% on Mo, 32% on Se"], "r²SCAN+rVV10 with spin–orbit coupling": ["0.86: filled", "1.08: filled", "1.20: filled", "1.29: filled"]}, "charge_correction_eV": 0.71, "nearest_atoms": ["Lu 0.00 0.00 3.72", "Se 1.61 -1.07 1.71", "Se -0.12 1.92 1.71", "Se -1.82 -1.05 1.73", "Mo -0.12 -0.07 0.13"], "next_states_found": [{"higher_by_eV": {"HSE06": 0.01}, "net_spin_μB": 2, "structure": "One Lu lies 2.01 Å beyond the sheet's outer plane of atoms, in line with a site of Mo along the normal, with 3 Se at 2.79 (×2) and 2.89 Å and 1 Mo at 3.59 Å."}, {"higher_by_eV": {"HSE06": 0.2}, "net_spin_μB": 4, "structure": "One Lu lies 1.77 Å beyond the sheet's outer plane of atoms, in line with a site of Mo along the normal, with 3 Se at 2.65 (×2) and 2.72 Å and 1 Mo at 3.36 Å."}]}], "lowest_neutral_shapes_of_the_search": [{"method": "r²SCAN+rVV10, roughly, in the small cell", "above_the_lowest_eV": 0.0, "net_spin_μB": 1, "structure": "One Lu lies 1.95 Å beyond the sheet's outer plane of atoms, in line with a site of Mo along the normal, with 3 Se at 2.68, 2.75 and 2.78 Å and 1 Mo at 3.54 Å."}, {"method": "r²SCAN+rVV10, roughly, in the small cell", "above_the_lowest_eV": 0.13, "net_spin_μB": 1, "structure": "One Lu lies 1.67 Å beyond the sheet's outer plane of atoms, in a hollow, with 3 Se at 2.58 (×2) and 2.63 Å and 3 Mo at 3.73 and 3.80 (×2) Å."}, {"method": "r²SCAN+rVV10, roughly, in the small cell", "above_the_lowest_eV": 0.18, "net_spin_μB": 1, "structure": "One Lu lies 1.88 Å beyond the sheet's outer plane of atoms, in a hollow, with 3 Se at 2.70 and 2.73 (×2) Å and 3 Mo at 3.99 and 4.04 (×2) Å."}], "the_same_neutral_atoms_as_another_defect": {"lower_by_eV": {"HSE06": 0.85, "r²SCAN+rVV10": 0.96}, "method": "HSE06", "net_spin_μB": 1, "structure": "One Se lies 3.24 Å beyond the sheet's outer plane of atoms, leaning from its nearest atom, with 1 Lu at 2.45 Å. One Lu lies 0.88 Å outwards and 0.15 Å sideways from a site of Se, with 7 Se at 2.45, 3.14, 3.21 (×2), 3.31, 3.40 and 3.42 Å and 3 Mo at 3.15, 3.21 and 3.23 Å."}, "run_times": ["r²SCAN+rVV10 single point in our DFT code (48 atoms): 16 s on 4 vCPUs (AMD EPYC).", "r²SCAN+rVV10 rough relaxations of the search, up to eight in turn, in our DFT code, 20 runs (49 atoms): 40 to 14,053 s each on 4 vCPUs (AMD EPYC 9755).", "relaxations with a learned potential, and not DFT (49 atoms): 3 s on one shared H100.", "r²SCAN+rVV10 single point in our DFT code, 6 runs (108 to 109 atoms): 37 to 432 s each on 16 vCPUs (AMD EPYC, AMD EPYC 9755, Intel Xeon 6975P-C).", "r²SCAN+rVV10 relaxation in our DFT code, 22 runs (109 atoms): 125 to 1,272 s each on 16 vCPUs (AMD EPYC 9755, Intel Xeon 6975P-C, Intel Xeon Platinum 8259CL).", "HSE06 single point in our DFT code (108 atoms): 18 s on one H200.", "HSE06 relaxation in our DFT code, 23 runs (109 atoms): 13 to 62 s each on one H100.", "r²SCAN+rVV10 search for a lower electronic state in our DFT code, 8 runs (109 atoms): 489 to 6,291 s each on 16 vCPUs (AMD EPYC 9755, Intel Xeon 6975P-C).", "HSE06 search for a lower electronic state in our DFT code, 6 runs (109 atoms): 44 to 68 s each on one H100.", "screened hybrid single point in our DFT code (108 atoms): 23 s on one H200.", "screened hybrid single point with a search for a lower electronic state in our DFT code, 4 runs (109 atoms): 49 to 198 s each on one H100.", "rev-vdW-DF2 single point in our DFT code (108 atoms): 30 s on 16 vCPUs (AMD EPYC).", "rev-vdW-DF2 relaxation with a search for a lower electronic state in our DFT code, 4 runs (109 atoms): 133 to 573 s each on 16 vCPUs (AMD EPYC 9755, Intel Xeon 6975P-C).", "r²SCAN+rVV10 spin–orbit single point in our DFT code (108 atoms): 14 s on one H200.", "r²SCAN+rVV10 spin–orbit single point with a search for a lower electronic state in our DFT code, 4 runs (109 atoms): 21 to 83 s each on one H100."]}